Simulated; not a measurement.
{"reaction": "[Ba(H₂O)₉]²⁺ + NO₃⁻ ⇌ [Ba(NO₃)(H₂O)₈]⁺ + H₂O", "what": "Binding of NO₃⁻, to give Ba(II) with 1 × nitrate, at a net charge of +1", "ligand": {"name": "nitrate", "as_a_neutral_molecule": "HNO₃", "SMILES_without_its_movable_protons,_and_with_its_donors_numbered": "[O-:1][N+]([O-:2])=[O:3]"}, "about": "An equilibrium in water at 25 °C and infinite dilution, of the sort that decides what wet etches, cleans and polishes dissolve and keep in solution. A complex here has one central atom, and is given in its lowest form found, with whatever number of bound waters that has. Ions and ligands are crossed to fill series, so many of these species would really precipitate, polymerise or react further, or form too slowly to be seen, and none of that is considered.", "series": ["Binding of NO₃⁻, to give M(II) with 1 × nitrate, at a net charge of +1", "Binding of L, with a charge of −1, to give Ba(II) with 1 × L, at a net charge of +1", "Binding of NO₃⁻, to give Ba(II) with n × nitrate, at a net charge of +2 − n"], "method": {"solvent": "There are two models of the water, both inside a continuum. The fuller one gives each solute 12 explicit outer waters, beyond any that are bound to its centre. The other has no outer waters. The continuum has no hydrogen bonds, and hydrates small or highly charged ions too weakly, so without outer waters a reaction that neutralises charge is often too favourable by many powers of ten.", "structures": "The learned potential OrbMol-v2, with a cheap continuum and corrections from DFT, searched the number of bound waters, the donors, the protons' places, the shape and the conformation. The lowest forms were then relaxed in B3LYP-D4 by PySCF, in C-PCM water with SMD's radii, with def2-SVP on H to F, def2-TZVP on heavier atoms (less the main groups' f functions), and diffuse functions on N, chalcogens and halogens. They were ranked by their free energy in ωB97M-V, the main method, less 8 kJ/mol for each bound water, which is our estimate of its gain from outer waters. The lowest was given outer waters, as were any close second and any likely form with one or two more bound waters, which may last only among outer ones. The lowest of those was then taken, by that method and the potential's vibrations, or by DFT's own where those were in doubt. It's used in every method. The model with no outer waters uses the form from which that cluster was begun, which needn't be its own lowest. Except under its clusters, a species is described below as it is with no outer waters.", "outer_waters": "The learned potential searched about 250 arrangements of the outer waters on that form, and B3LYP-D4 relaxed the whole of the likeliest cluster in which the solute keeps its protons and ligands. Its vibrations are from one-sided differences of DFT's forces, less the potential's estimate of their anharmonic error. A solute X has the chemical potential of X(H₂O)₁₂, less that of (H₂O)₁₂ at a twelfth of the liquid's concentration. One minimum so stands for the liquid's many arrangements. Bound waters may come off as it relaxes, which leaves more than 12 outer ones, and those further ones are subtracted at water's own chemical potential. The solute's conformation isn't searched again among the waters, so it may keep an inner hydrogen bond that they would really open. A free ligand, or an ion with only water's ligands, usually has the mean of two or three independent searches. Any CCSD(T) value with outer waters is ωB97M-V's, plus what CCSD(T) changes in the reaction without them, in which each proton is for this counted as H₃O⁺ less H₂O. There is none if a species has another form among the waters.", "free_energies": "All methods share the terms for nuclear motion: a rigid rotor with B3LYP-D4's unscaled harmonic vibrations, from differences of its forces, with Grimme's free-rotor entropy for modes under about 100 cm⁻¹. Small imaginary wavenumbers, which waters' nearly free turns often give, count as real. The terms include the spin's multiplicity and the symmetry number, which for a complex and its clusters is that of its donors on the nearest ideal polyhedron, halved if it's chiral and its ligand isn't. A linear complex has the whole molecule's, if that is larger. Other forms, conformers and orbital degeneracy aren't counted. Solutes are at 1 mol/L, and water is the pure liquid.", "energies": "Final energies are single points by PySCF, in the def2-TZVPD basis with density fitting, in SMD's continuum of water at 25 °C, with SMD18's radii for Br and I and at least 2 Å for each metal. Elements past Kr have def2's scalar-relativistic core potentials, and there is no other relativity, no spin–orbit coupling and no counterpoise correction. The second continuum is C-PCM, with 1.2 times the van der Waals radii (1.32 Å for H, and at least 2.4 Å for metals) and no surface tensions. The values in a vacuum are on the same structures. There most ions with two or more negative charges don't bind their last electrons, which only the basis holds in. Ba's radius in SMD is set to 2.68 Å, from Mantina and colleagues (doi:10.1021/jp8111556), in place of PySCF's default of 2.49 Å.", "water": "With outer waters, a water molecule's chemical potential is the step from (H₂O)₁₂ to (H₂O)₁₃, by the means of about 16 searches of each. Without them, it's that of one molecule in the continuum, at 55.34 mol/L.", "properties": "Charges, spins and Wiberg's bond orders are of ωB97M-V's orbitals in SMD, in intrinsic atomic orbitals that are built on the free atoms' Hartree–Fock orbitals. The frontier levels are that calculation's too, where the lowest empty one is often a diffuse state, and the dipole is about the centre of mass.", "tests": "Of 464 species that were searched again with twice the starts, 13 came out over 14 kJ/mol lower with outer waters, which is 2.5 powers of ten in a constant, and 13 as much higher. The largest fall was 25 kJ/mol. Of 925 searches of outer waters on ions that had several, 1 ended over 25 kJ/mol above their middle one, or the lower of two. Such a stray is left out, but wouldn't be noticed in a complex with a ligand, which nearly always has only one. In 189 reactions with no outer waters, ωB97M-V/def2-QZVPPD was 2.9 kJ/mol from the main method on average (4.2% of their free energies' mean size). In 189 reactions with no outer waters, ωB97M-V by Psi4 was 0.9 kJ/mol from the main method on average (1.3% of their free energies' mean size).", "runs": "The runs below include those on rival forms, whose warnings needn't apply to the forms that are used."}, "results": [{"model": "with 12 outer waters", "equation": "[Ba(H₂O)₉]²⁺ + NO₃⁻ ⇌ [Ba(NO₃)(H₂O)₈]⁺ + H₂O", "known_error": "Against 553 binding constants that were measured, or follow from measured constants, ωB97M-V's values with 12 outer waters were 2.5 powers of ten off on average (50% of their mean size), with a mean error of +1.8. The other methods' average misses were: PBE0-D3(BJ) 3.3, r²SCAN-D4 2.9, CCSD(T) 2.5 (on 131). Between like-charged cases that differ only in the ion or the ligand, the 2741 changes were off by 67% of their measured mean size, and 92% of the 1754 of a power of ten or more had the right sign. Within one oxidation state, the 2708 changes were off by 67% of their measured mean size, and 92% of the 1736 of a power of ten or more had the right sign. The check of ωB97M-V, whose marks were 2 powers of ten, 50% and 85%, was missed. For the 270 with a ligand that we class, like this one, as binding by one donor, the mean error was +0.3, with a standard deviation of 1.9. For the 137 with this case's charges, the mean error was +1.3, with a standard deviation of 2.0. For the 10 with this ion, the mean error was +0.8, with a standard deviation of 3.5. For the 27 with this ligand, the mean error was +0.6, with a standard deviation of 1.5.", "scatter": "Independent searches of one solute's outer waters scatter by about 6 kJ/mol, which here is a standard deviation of about 1.4 in the value.", "log₁₀ K of binding": {"ωB97M-V": 2.5, "PBE0-D3(BJ)": 4.5, "r²SCAN-D4": 3.9}, "agreement": "The 3 methods agree in sign, and span 2.0, or 80% of ωB97M-V's value. They share the structures and the model of the water, whose errors aren't in that spread."}, {"model": "with no outer waters", "equation": "[Ba(H₂O)₉]²⁺ + NO₃⁻ ⇌ [Ba(NO₃)(H₂O)₈]⁺ + H₂O", "known_error": "Against 553 binding constants that were measured, or follow from measured constants, ωB97M-V's values with no outer waters were 9.3 powers of ten off on average (185% of their mean size), with a mean error of +9.3. The other methods' average misses were: PBE0-D3(BJ) 10.0, r²SCAN-D4 10.1, LC-ωPBE-D3(BJ) 10.4, CCSD(T) 9.1 (on 188). Between like-charged cases that differ only in the ion or the ligand, the 2741 changes were off by 121% of their measured mean size, and 93% of the 1754 of a power of ten or more had the right sign. Within one oxidation state, the 2708 changes were off by 120% of their measured mean size, and 93% of the 1736 of a power of ten or more had the right sign. The check of ωB97M-V, whose marks were 2 powers of ten, 50% and 85%, was missed. For the 270 with a ligand that we class, like this one, as binding by one donor, the mean error was +6.9, with a standard deviation of 5.1. For the 137 with this case's charges, the mean error was +7.7, with a standard deviation of 4.2. For the 10 with this ion, the mean error was +4.3, with a standard deviation of 5.2. For the 27 with this ligand, the mean error was +2.0, with a standard deviation of 1.7.", "log₁₀ K of binding": {"ωB97M-V": 1.0, "PBE0-D3(BJ)": 0.9, "r²SCAN-D4": 1.4, "LC-ωPBE-D3(BJ)": 0.3}, "agreement": "The 4 methods agree in sign, and span 1.1, or 110% of ωB97M-V's value. They share the structures and the model of the water, whose errors aren't in that spread.", "in_another_continuum": {"ωB97M-V in C-PCM": 1.0}}], "free_energy's_parts_kJ_per_mol": {"ωB97M-V energy in a vacuum": -630.9, "ωB97M-V SMD solvation": 601.0, "B3LYP-D4 nuclear motion, with spin and symmetry": 24.2, "total with no outer waters": -5.7, "ωB97M-V change to the model with outer waters": -8.3, "total with 12 outer waters": -14.0}, "species": [{"species": "[Ba(H₂O)₉]²⁺", "spin": "singlet", "coordination_number": 9, "shape": "tricapped trigonal prismatic", "bonds_to_the_centre": [{"donor": "H₂O", "B3LYP-D4_lengths_Å": [2.837, 2.84, 2.84, 2.843, 2.843, 2.843, 2.853, 2.855, 2.857], "ωB97M-V_bond_orders": [0.04, 0.04, 0.04, 0.04, 0.04, 0.04, 0.04, 0.04, 0.04]}], "ωB97M-V_charges_e": {"Ba": 1.83, "H₂O, on average": 0.02}, "most_positive_proton": {"on": "O", "ωB97M-V_charge_e": 0.421, "B3LYP-D4_bond_length_Å": 0.969}, "ωB97M-V_levels_eV": {"highest filled": -11.929, "lowest empty": 0.195}, "ωB97M-V_dipole_D": 3.7, "ωB97M-V_SMD_solvation_energy_kJ_per_mol": -777.5, "B3LYP-D4_zero_point_energy_kJ_per_mol": 541.3, "B3LYP-D4_symmetric_stretch_of_the_bonds_to_the_centre_cm⁻¹": 205, "symmetry_number": 6, "searched": {"relaxations by the learned potential": 132, "constitutions ranked by DFT": 6, "forms that DFT began to relax": 6}, "other_forms": [{"form": "[Ba(H₂O)₈]²⁺", "spin": "singlet", "shape": "square antiprismatic", "donors": {"H₂O": 8}, "free_energy_above_it_with_no_outer_waters_kJ_per_mol": {"ωB97M-V": -0.6, "PBE0-D3(BJ)": -3.5, "r²SCAN-D4": 1.4, "LC-ωPBE-D3(BJ)": -4.7}}, {"form": "[Ba(H₂O)₇]²⁺", "spin": "singlet", "shape": "capped trigonal prismatic", "donors": {"H₂O": 7}, "free_energy_above_it_with_no_outer_waters_kJ_per_mol": {"ωB97M-V": 2.5, "PBE0-D3(BJ)": -2.9, "r²SCAN-D4": 5.3, "LC-ωPBE-D3(BJ)": -4.9}}], "forms_compared_with_outer_waters": {"about": "Each is from its own search, and as DFT left it. Their free energies are by ωB97M-V and the learned potential's vibrations, and are unsure by about 10 kJ/mol. ", "forms": [{"form": "[Ba(H₂O)₉]²⁺", "spin": "singlet", "shape": "capped square antiprismatic", "donors": {"H₂O": 9}, "free_energy_kJ_per_mol": 0}, {"form": "[Ba(H₂O)₈]²⁺", "spin": "singlet", "shape": "square antiprismatic", "donors": {"H₂O": 8}, "free_energy_kJ_per_mol": 4}]}, "its_clusters_with_outer_waters": [{"hydrogen_bonds_given_to_the_outer_waters": 17, "hydrogen_bonds_taken_from_them": 6, "ωB97M-V_charge_on_them_e": 0.55, "B3LYP-D4_bonds_to_the_centre_Å": {"H₂O": [2.805, 2.842, 2.847, 2.872, 2.889, 2.909, 2.936, 2.967, 2.967]}, "ωB97M-V_chemical_potential_less_that_with_no_outer_waters_kJ_per_mol": 20.3}, {"hydrogen_bonds_given_to_the_outer_waters": 15, "hydrogen_bonds_taken_from_them": 7, "ωB97M-V_charge_on_them_e": 0.37, "B3LYP-D4_bonds_to_the_centre_Å": {"H₂O": [2.824, 2.869, 2.894, 2.898, 2.91, 2.918, 2.924, 2.926, 2.927]}, "ωB97M-V_chemical_potential_less_that_with_no_outer_waters_kJ_per_mol": 21.2}]}, {"species": "NO₃⁻", "spin": "singlet", "ωB97M-V_most_negative_donor's_charge_e": -0.6, "ωB97M-V_levels_eV": {"highest filled": -9.76, "lowest empty": 1.329}, "ωB97M-V_dipole_D": 0.0, "ωB97M-V_SMD_solvation_energy_kJ_per_mol": -255.6, "B3LYP-D4_zero_point_energy_kJ_per_mol": 36.6, "symmetry_number": 6, "searched": {"relaxations by the learned potential": 132, "constitutions ranked by DFT": 1, "forms that DFT began to relax": 1}, "its_clusters_with_outer_waters": [{"hydrogen_bonds_given_to_the_outer_waters": 0, "hydrogen_bonds_taken_from_them": 5, "ωB97M-V_charge_on_them_e": -0.22, "ωB97M-V_chemical_potential_less_that_with_no_outer_waters_kJ_per_mol": 8.0}, {"hydrogen_bonds_given_to_the_outer_waters": 0, "hydrogen_bonds_taken_from_them": 5, "ωB97M-V_charge_on_them_e": -0.22, "ωB97M-V_chemical_potential_less_that_with_no_outer_waters_kJ_per_mol": 6.3}, {"hydrogen_bonds_given_to_the_outer_waters": 0, "hydrogen_bonds_taken_from_them": 6, "ωB97M-V_charge_on_them_e": -0.24, "ωB97M-V_chemical_potential_less_that_with_no_outer_waters_kJ_per_mol": 8.5}]}, {"species": "[Ba(NO₃)(H₂O)₈]⁺", "spin": "singlet", "coordination_number": 9, "shape": "capped square antiprismatic", "bonds_to_the_centre": [{"donor": "O of NO₃", "B3LYP-D4_lengths_Å": [2.89], "ωB97M-V_bond_orders": [0.05]}, {"donor": "H₂O", "B3LYP-D4_lengths_Å": [2.826, 2.83, 2.833, 2.834, 2.845, 2.859, 2.864, 2.871], "ωB97M-V_bond_orders": [0.04, 0.04, 0.04, 0.04, 0.04, 0.04, 0.04, 0.04]}], "ωB97M-V_charges_e": {"Ba": 1.82, "NO₃": -0.89, "H₂O, on average": 0.01}, "most_positive_proton": {"on": "O", "ωB97M-V_charge_e": 0.421, "B3LYP-D4_bond_length_Å": 0.97}, "ωB97M-V_levels_eV": {"highest filled": -10.241, "lowest empty": 0.275}, "ωB97M-V_dipole_D": 22.01, "ωB97M-V_SMD_solvation_energy_kJ_per_mol": -401.2, "B3LYP-D4_zero_point_energy_kJ_per_mol": 527.0, "symmetry_number": 1, "searched": {"relaxations by the learned potential": 176, "constitutions ranked by DFT": 16, "forms that DFT began to relax": 9}, "other_forms": [{"form": "[Ba(NO₃)(H₂O)₇]⁺", "spin": "singlet", "shape": "capped square antiprismatic", "donors": {"O of NO₃": 2, "H₂O": 7}, "free_energy_above_it_with_no_outer_waters_kJ_per_mol": {"ωB97M-V": -14.0, "PBE0-D3(BJ)": -13.5, "r²SCAN-D4": -11.0, "LC-ωPBE-D3(BJ)": -17.8}}, {"form": "[Ba(NO₃)(H₂O)₆]⁺", "spin": "singlet", "shape": "dodecahedral", "donors": {"O of NO₃": 2, "H₂O": 6}, "free_energy_above_it_with_no_outer_waters_kJ_per_mol": {"ωB97M-V": -9.9, "PBE0-D3(BJ)": -12.3, "r²SCAN-D4": -5.8, "LC-ωPBE-D3(BJ)": -17.5}}], "B3LYP-D4_harmonic_wavenumbers_cm⁻¹": "13 24 32 36 40 43 47 55 59 60 63 67 73 79 81 83 93 94 98 107 112 116 126 132 138 146 154 155 158 165 167 171 180 184 188 190 198 205 219 257 262 295 299 302 308 321 350 355 386 514 674 736 737 837 1109 1343 1424 1572 1573 1575 1577 1577 1584 1585 1602 3595 3647 3766 3769 3769 3770 3770 3770 3821 3824 3843 3848 3848 3850 3850 3852", "B3LYP-D4_atoms_Å": "Ba 0.000 0.000 0.000; O 2.097 1.891 0.616; N 2.838 2.625 -0.081; O 3.750 3.279 0.447; O 2.649 2.693 -1.327; O -0.165 2.321 -1.681; O -0.360 -2.334 -1.586; O -1.762 -1.702 1.408; O 1.965 -1.893 0.759; O -2.459 0.060 -1.408; O -1.399 2.086 1.303; O 0.476 0.099 2.817; O 2.095 -0.067 -1.951; H 2.414 0.855 -2.005; H -1.697 -1.821 2.369; H -1.803 2.004 2.181; H 2.408 -2.467 0.114; H -2.954 -0.736 -1.656; H 0.876 -0.675 3.243; H -0.450 2.233 -2.603; H -0.771 -2.299 -2.463; H 0.775 2.589 -1.731; H 1.002 0.849 3.138; H 1.906 -2.427 1.566; H -2.635 0.695 -2.119; H 1.921 -0.329 -2.867; H -1.950 2.730 0.833; H -2.030 -2.569 1.068; H 0.346 -2.993 -1.671", "forms_compared_with_outer_waters": {"about": "Each is from its own search, and as DFT left it. Their free energies are by ωB97M-V and the learned potential's vibrations, and are unsure by about 10 kJ/mol. ", "forms": [{"form": "[Ba(NO₃)(H₂O)₈]⁺", "spin": "singlet", "shape": "capped square antiprismatic", "donors": {"O of NO₃": 1, "H₂O": 8}, "free_energy_kJ_per_mol": 0}, {"form": "[Ba(NO₃)(H₂O)₇]⁺", "spin": "singlet", "shape": "tricapped trigonal prismatic", "donors": {"O of NO₃": 2, "H₂O": 7}, "free_energy_kJ_per_mol": 1}]}, "its_clusters_with_outer_waters": [{"hydrogen_bonds_given_to_the_outer_waters": 14, "hydrogen_bonds_taken_from_them": 9, "ωB97M-V_charge_on_them_e": 0.21, "B3LYP-D4_bonds_to_the_centre_Å": {"O of NO₃": [2.906], "H₂O": [2.857, 2.859, 2.879, 2.88, 2.897, 2.899, 2.923, 2.938]}, "ωB97M-V_chemical_potential_less_that_with_no_outer_waters_kJ_per_mol": 11.0}], "the_first_cluster's_B3LYP-D4_atoms_Å": "Ba 0.000 0.000 0.000; O 2.381 1.589 0.505; N 2.552 2.787 0.838; O 3.226 3.056 1.852; O 2.046 3.703 0.152; O 0.187 2.455 -1.575; O -0.241 -2.209 -1.798; O -1.853 -1.736 1.356; O 1.476 -2.236 0.993; O -2.204 0.310 -1.854; O -2.010 1.796 1.068; O 0.592 0.211 2.811; O 2.321 0.009 -1.800; H 2.721 0.751 -1.312; H -1.377 -2.137 2.116; H -2.805 1.246 1.265; H 1.563 -2.965 0.341; H -3.010 -0.221 -1.622; H 1.553 0.334 3.013; H 0.546 2.200 -2.454; H -0.346 -1.879 -2.715; H 0.885 2.975 -1.123; H 0.141 1.016 3.161; H 1.034 -2.594 1.789; H -2.485 1.247 -1.827; H 2.020 0.402 -2.653; H -2.277 2.390 0.333; H -2.106 -2.469 0.748; H 0.549 -2.797 -1.778; O 1.077 1.228 -3.910; H 0.360 0.578 -4.119; H 1.417 1.553 -4.756; O 3.300 0.534 3.294; H 3.406 1.394 2.839; H 3.650 -0.130 2.656; O -2.492 -3.324 -0.783; H -2.551 -4.285 -0.891; H -1.665 -3.035 -1.247; O -4.317 -1.231 -1.079; H -3.793 -2.056 -0.981; H -4.380 -0.868 -0.170; O 4.106 -2.044 -1.379; H 4.255 -1.872 -0.425; H 3.527 -1.294 -1.654; O -2.411 3.080 -1.363; H -1.436 3.064 -1.539; H -2.751 3.911 -1.724; O 1.979 -3.729 -1.267; H 2.171 -4.659 -1.458; H 2.834 -3.232 -1.372; O -3.972 -0.097 1.489; H -4.541 -0.163 2.270; H -3.246 -0.763 1.614; O -0.893 -0.631 -4.009; H -1.442 -0.844 -4.778; H -1.502 -0.240 -3.328; O -0.053 -2.362 3.329; H -0.081 -2.684 4.242; H 0.173 -1.398 3.369; O -0.755 2.541 3.368; H -1.301 2.390 2.557; H -1.385 2.560 4.103; O 4.038 -1.462 1.449; H 4.505 -2.160 1.932; H 3.105 -1.788 1.356"}], "run_times": ["a search by a learned potential (OrbMol-v2, with a cheap continuum), with single points and forces by B3LYP-D4 in C-PCM water in PySCF, 2 runs (29 to 31 atoms): 397 to 1,296 s each on 8 vCPUs (AMD EPYC, Intel Xeon).", "relaxation of the likeliest forms by B3LYP-D4 in C-PCM water, in PySCF, 2 runs (26 to 31 atoms): 324 to 2,583 s each on 8 vCPUs (AMD EPYC).", "a search by a learned potential (OrbMol-v2, with a cheap continuum), with single points by B3LYP-D4 in C-PCM water in PySCF, 2 runs (3 to 4 atoms): 18 to 36 s each on 8 vCPUs (AMD EPYC).", "relaxation of the likeliest forms by B3LYP-D4 in C-PCM water, in PySCF, 2 runs (3 to 4 atoms): 17 to 21 s each on 4 vCPUs (AMD EPYC).", "vibrations by B3LYP-D4 in C-PCM water, in PySCF, 2 runs (3 to 4 atoms): 5 to 14 s each on 4 vCPUs (AMD EPYC, Intel Xeon).", "def2-TZVPD single points in PySCF, in four functionals in SMD water, and in ωB97M-V also in C-PCM and a vacuum, 10 runs (3 to 31 atoms): 11 to 1,431 s each on 4 vCPUs (AMD EPYC, Intel Xeon).", "vibrations by B3LYP-D4 in C-PCM water, in PySCF, 8 runs (22 to 29 atoms): 326 to 1,837 s each on 16 vCPUs (AMD EPYC, Intel Xeon).", "a search of outer waters by a learned potential (OrbMol-v2, with a cheap continuum), 9 runs (40 to 65 atoms): 620 to 1,490 s each on 32 vCPUs (AMD EPYC, Intel Xeon).", "relaxation with outer waters by B3LYP-D4 in C-PCM water, in PySCF, 7 runs (40 to 64 atoms): 320 to 1,693 s each on 16 vCPUs (AMD EPYC, Intel Xeon).", "def2-TZVPD single points in PySCF, in three functionals in SMD water, 6 runs (61 to 65 atoms): 760 to 1,557 s each on 32 vCPUs (AMD EPYC, Intel Xeon).", "vibrations with outer waters by B3LYP-D4 in C-PCM water, in PySCF, 13 runs (40 to 65 atoms): 1,091 to 5,004 s each on 32 vCPUs (AMD EPYC, Intel Xeon).", "def2-TZVPD single points in PySCF, in three functionals in SMD water, 3 runs (40 atoms): 1,095 to 1,129 s each on 8 vCPUs (Intel Xeon).", "relaxation of the likeliest forms by B3LYP-D4 in C-PCM water, in PySCF, 2 runs (29 atoms): 479 to 1,672 s each on 16 vCPUs (AMD EPYC).", "def2-TZVPD single points in PySCF, in four functionals in SMD water, and in ωB97M-V also in C-PCM and a vacuum, 2 runs (29 atoms): 536 to 786 s each on 8 vCPUs (AMD EPYC).", "relaxation with outer waters by B3LYP-D4 in C-PCM water, in PySCF, 2 runs (62 to 65 atoms): 1,437 to 1,734 s each on 32 vCPUs (AMD EPYC)."]}